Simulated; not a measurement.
{"formula": "BaCo2Si2", "space_group": "I4/mmm", "property": "orbital make-up of the electronic states", "method": {"name": "r²SCAN, with Löwdin's projections of the states", "program": "our DFT code", "known_error": "In our tests on 61 crystals, our DFT code and VASP agreed within 0.05 eV on a centre and 1 point on a share nine times in ten, but another choice of orbitals often changes a share by 10 to 60% of itself, and typically moves a centre by 0.1 eV, or by 0.3 for an early metal's d and 0.7 for a metal's p."}, "notes": ["Our DFT code projects the states on free atoms' orbitals, made orthogonal by Löwdin's method, and our own script averages over energy, so counts and shares are approximate.", "A shell's centre is the mean energy of the middle 80% of its filled states, over all its element's atoms, and its marks are the means around their 10% and 90% points. Its count includes its share of the bonds, so a formally empty shell has one too.", "Energies are from the Fermi level, and states are counted down to −12 eV, or −17 for Ba 5p and Si 3p. A shell may have gaps between its marks, so its centre is a mean and needn't be a level. Weight in a distant band can pull a mark far out, and the centre too.", "Densities of states are of both spins, and are converged to about 5%, except beside narrow peaks and in dips. Those at the Fermi level are averaged over about 0.1 eV, so beside a steep edge they take in its tail.", "The rest of the states lies in shells that aren't named, such as most elements' outer s, or in no orbital, as between the atoms. Most metals' empty p shells aren't projected on, so their neighbours' counts and shares take in part of that weight.", "The empty d shell of Ba is projected on for the shares, and not for the counts.", "The d shell of Ba is wide enough to take in part of the neighbours' states, so its weight at the Fermi level can be too high.", "These states are calculated without spin–orbit coupling, which would split Ba 5p.", "The remaining notes are on the crystal's structure and ground state.", "r²SCAN puts the magnetic metals Cr, Fe and Co too low in energy beside many of their compounds, so one that has been made can seem unstable, most of all where that element is among its competing phases."], "structure": {"cell": {"a": 3.899, "c": 12.283}, "sites": [["Ba", "2a", 0, 0, 0], ["Co", "4d", 0, 0.5, 0.25], ["Si", "4e", 0, 0, 0.3376]], "relaxed_in": "r²SCAN", "starting_structure": "a calculated one from the Open Quantum Materials Database"}, "values": {"filled_shells": {"Ba 5p": {"electrons_per_atom": 6.0, "centre_eV": -13.55, "lower_mark_eV": -14.0, "upper_mark_eV": -12.5}, "Co 3d": {"electrons_per_atom": 8.1, "centre_eV": -2.04, "lower_mark_eV": -3.6, "upper_mark_eV": -0.9}, "Si 3p": {"electrons_per_atom": 3.2, "centre_eV": -3.1, "lower_mark_eV": -5.5, "upper_mark_eV": -1.2}}, "states_at_the_fermi_level_per_eV_per_atom": 0.29, "mean_states_per_eV_per_atom_in_ranges_from_the_fermi_level": {"−1.5 to 0 eV": 0.95, "−0.3 to 0 eV": 0.3, "0 to 0.3 eV": 0.37, "0 to 1.5 eV": 0.63}, "shares_at_the_fermi_level_percent": {"Co 3d": 47, "Si 3p": 27, "Ba 5d": 16, "the rest": 10}, "states_at_the_fermi_level_per_eV_per_atom_of_its_element": {"Ba 5d": 0.23, "Co 3d": 0.34, "Si 3p": 0.2}}, "ground_state": {"method": "r²SCAN", "program": "our DFT code", "energy_above_hull_meV_per_atom": 24, "magnetic_order": "none"}, "notes_on_the_results": {"notes": ["Within 1.5 eV of the Fermi level the density of states, per eV and atom and averaged over about 0.1 eV, is highest (2.06) at −1.45 eV. It stays above half of that from −1.73 to −0.98 eV, which reaches beyond those 1.5 eV. Within 1.5 eV of the Fermi level it is lowest (0.29) at −0.05 eV."]}, "run_times": {"this_property": ["Our DFT code, r²SCAN single point with density of states, 2 runs (5 atoms, 10×10×10 k-mesh, 18×18×18 k-mesh for the density of states): 12 s each on 16 vCPUs (AMD EPYC).", "Of these, the runs added for the analysis of the shells (methods run: r²SCAN) used 3.2 vCPU-minutes.", "Of these, the runs added for the analysis of the Fermi level (methods run: r²SCAN) used 3.2 vCPU-minutes.", "A calculation may also rest on runs that weren't added for it."]}}